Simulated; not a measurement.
{"property": "core-level binding energies and their shifts (XPS)", "molecule": "WOF4", "molecule_name": "tetrafluorooxotungsten", "structure_from": "One conformer of a single free molecule, which r²SCAN+rVV10 in our DFT code relaxed from the learned potential OrbMol's. Some such vapours are largely dimers, and some of these compounds may never have been made.", "series": ["Core levels of compounds of W, as free molecules, changing the ligands"], "definition": "A binding energy is the energy that takes one electron out of that atom's core shell, with the other electrons relaxed and the nuclei held, as in the main line of an X-ray photoelectron spectrum (XPS). It counts from the vacuum level. A shift is this line less the other, so that a positive one is a higher binding energy. Its initial-state part is the change in the depth of the shell's Kohn–Sham level without a hole, and its final-state part is the rest, which is negative where the hole is better screened. Satellites, multiplets and vibrations are left out.", "method": "Plane-wave PAW DFT in VASP 6.6.1, in r²SCAN, HSE06, RPBE and PBEsol, all on that one structure, with a cutoff of 450 eV, real-space projectors, Gaussian smearing of 0.05 eV and a cube 14 Å wide, with the Coulomb kernel cut off. The PAW files are W_sv_GW, O and F. Each energy is the difference of two self-consistent total energies, with and without the hole (ΔSCF). The hole is spherical and has no spin, and the rest of the core is frozen. The runs have no spin. The electron leaves the molecule. With a hole the bands' fillings are held, with few or no empty bands, so VASP's warnings of too few bands and of their order are expected. The energy is minimised until a step gains under 3 meV, or for at most 40 steps (twice, if those still gain over 30), in PBEsol from the ground state's orbitals, and then in each other functional from the last one's. That aims at the state which grows out of the ground state, though where the hole pulls an empty level down, electrons can drift into it. Charges are Bader's, from critic2, and count the hole's own. They're only a rough guide to a shift, since a hole makes its atom's basin swell, and the border between two atoms of one element moves easily.", "scale": "The calculation gives only differences, so each functional is made to match one measured line of each element, which no shift depends on: W 4f7/2 at 31.4 eV from the Fermi level in tungsten (as given by the X-Ray Data Booklet), with HSE06 made to match r²SCAN on a smaller cell of it; O 1s at 539.9 eV in H2O gas (as given by Ozaki et al., 2016); F 1s at 694.31 eV in HF gas (as given by Beach, 1985).", "known_errors": "Our lab check was on free molecules. r²SCAN missed 90 measured shifts between two gases or two atoms of one by 0.14 eV on average, or 7% of their mean size (HSE06 by 0.16 eV, RPBE by 0.21 eV and PBEsol by 0.17 eV), and by 0.8 at most, and had the right sign in 86 of the 86 of 0.2 eV or more. That met our own marks. It didn't cover all of this molecule's elements. A transition metal's own line in a compound is less sure: r²SCAN missed 6 measured shifts of Ti, Cr, Fe and Co between gases by 0.45 eV on average, or 18% (HSE06 by 0.30 eV). The scale of W is set in a metallic crystal, and carries over to other materials less well. On such scales r²SCAN's binding energies of gases were off from measurements by -0.1 to +0.1 eV for Sn, -1.2 to -0.3 eV for Ti, -1.1 to -0.3 eV for Cr, +0.3 to +0.4 eV for Fe and +0.2 to +0.9 eV for Co (at most 0.3%), and no other element was tested. A distance between such a line and another element's has that error too, and shifts between like compounds should be surer. On the molecules by which we chose the PAW files, r²SCAN's shifts differed on average from those of all-electron PySCF, whose whole core relaxes, by 0.07 eV for W (1%; 4 molecules; 0.03 eV in the final-state part alone), 0.03 eV for O (2%; 8 molecules; 0.05 eV in the final-state part alone) and 0.03 eV for F (3%; 8 molecules; 0.01 eV in the final-state part alone). A line also depends on its structure: bonds 0.02 Å shorter moved one molecule's Hf 4f by 0.22 eV.", "second_code": "PySCF repeated the shifts on the same structures, also with a spherical hole that has no spin, but always in the line's own shell, and with the whole core relaxed. Its r²SCAN has all electrons, scalar relativity (X2C), and Dyall's triple-zeta basis, with its core functions on the hole's atom. That missed 84 of our check's measured shifts by 0.14 eV on average, or 7%, where VASP's r²SCAN missed them by 0.13.", "lines": [{"line": "W 4f7/2", "atom": "W1", "which_is": "W bonded to O and 4 F", "atoms_like_it_with_itself": 1, "bond_lengths_ang": {"O": [1.68], "F": [1.85, 1.85, 1.85, 1.85]}, "binding_energy_eV": {"r²SCAN": 44.68, "HSE06": 45.09, "RPBE": 44.1, "PBEsol": 44.14}, "shifts": [{"from": "free WF6's W bonded to 6 F", "eV": {"r²SCAN": -1.19, "HSE06": -1.36, "RPBE": -1.08, "PBEsol": -1.04}, "initial-state_part_in_r²SCAN_eV": -1.35, "final-state_part_in_r²SCAN_eV": 0.16}], "that_shift_in_PySCF": {"eV": {"r²SCAN": -1.13}}, "in_r²SCAN": {"bader_charge_without_and_with_the_hole_e": [3.16, 3.09]}}, {"line": "O 1s", "atom": "O2", "which_is": "O bonded to W", "atoms_like_it_with_itself": 1, "bond_lengths_ang": {"W": [1.68]}, "binding_energy_eV": {"r²SCAN": 539.68, "HSE06": 539.81, "RPBE": 539.42, "PBEsol": 539.68}, "shifts": [{"from": "free H2O's O bonded to 2 H", "eV": {"r²SCAN": -0.22, "HSE06": -0.09, "RPBE": -0.48, "PBEsol": -0.22}, "initial-state_part_in_r²SCAN_eV": 2.25, "final-state_part_in_r²SCAN_eV": -2.47}], "that_shift_in_PySCF": {"eV": {"r²SCAN": -0.24}}, "in_r²SCAN": {"bader_charge_without_and_with_the_hole_e": [-0.77, -0.44]}}, {"line": "F 1s", "atom": "F3", "which_is": "F bonded to W", "atoms_like_it_with_itself": 4, "bond_lengths_ang": {"W": [1.85]}, "binding_energy_eV": {"r²SCAN": 693.13, "HSE06": 693.15, "RPBE": 692.92, "PBEsol": 693.13}, "shifts": [{"from": "free HF's F bonded to H", "eV": {"r²SCAN": -1.18, "HSE06": -1.16, "RPBE": -1.39, "PBEsol": -1.18}, "initial-state_part_in_r²SCAN_eV": 1.18, "final-state_part_in_r²SCAN_eV": -2.36}], "that_shift_in_PySCF": {"eV": {"r²SCAN": -1.14}}, "in_r²SCAN": {"bader_charge_without_and_with_the_hole_e": [-0.6, 0.07]}}], "agreement_of_the_functionals": {"shifts_whose_sign_they_agree_on": 2, "shifts_whose_sign_they_disagree_on": 0, "other_shifts_within_0.1_eV_of_zero_in_one_or_more": 1, "their_mean_span": "0.31 eV, or 36% of the shifts' mean size"}, "structure": {"about": "In Å. The atoms with lines are numbered.", "atoms": ["W1 0.00 0.00 0.00", "O2 0.01 -0.95 -1.38", "F3 -1.04 -0.93 1.22", "F 1.45 -0.56 1.00", "F 1.03 1.48 -0.41", "F -1.45 1.12 -0.18"]}, "run_times": ["a molecule's ground state and core hole in PySCF, in r²SCAN, 3 runs (6 atoms): 94 to 121 s each on 16 vCPUs (AMD EPYC, Intel Xeon)."]}